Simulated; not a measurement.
{"formula": "Rb2KOBr", "space_group": "P4/mmm", "property": "effective masses", "method": {"name": "r²SCAN+rVV10 without spin–orbit coupling or phonons, as the bare bands' conductivity masses, averaged over each edge's carriers at 300 K", "program": "The DFT code and BoltzTraP2 26.3.1"}, "notes": ["A carrier's mass is the harmonic mean over directions.", "The distance to the next band is the least at one k-point, among the states within 0.1 eV of the edge."], "caution": "Some of these results are doubtful; see the notes after them.", "values": {"electron_mass_mₑ": 0.38, "electron_masses_by_direction_mₑ": {"in the ab plane": 0.37, "along c": 0.4}, "electron_density_of_states_mass_mₑ": 0.37, "effective_density_of_conduction_states_at_300_K_per_cm3": 5.7e+18, "conduction_bottom_at": "Γ", "distance_to_the_next_conduction_band_eV": 1.37, "hole_mass_mₑ": 1.4, "hole_masses_by_direction_mₑ": {"in the ab plane": 0.98, "along c": 8.1}, "hole_density_of_states_mass_mₑ": 4.1, "effective_density_of_valence_states_at_300_K_per_cm3": 2.1e+20, "valence_top_at": "Γ", "distance_to_the_next_valence_band_eV": 0.0}, "structure": {"cell": {"a": 5.447, "c": 5.132}, "sites": [["Rb", "2e", 0, 0.5, 0.5], ["K", "1a", 0, 0, 0], ["O", "1b", 0, 0, 0.5], ["Br", "1c", 0.5, 0.5, 0]], "relaxed_in": "r²SCAN+rVV10", "starting_structure": "a calculated one, made by putting other elements into a structure from the Materials Project or the Crystallography Open Database and relaxing it with the learned potential PET-OMat"}, "ground_state": {"method": "r²SCAN+rVV10", "program": "dft", "energy_above_hull_meV_per_atom": 30, "magnetic_order": "none"}, "notes_on_the_results": {"notes": ["Two bands meet at the valence top, to within 5 meV.", "The gap of these bands, 0.89 eV, is well under HSE06's with spin–orbit coupling, 1.76, so their edges may be other states than the real ones, or have other shapes.", "The remaining notes are on the crystal's structure and ground state.", "The crystal's relaxation began in space group Amm2 with 5 atoms in the primitive cell, and ended within 0.03 Å of the higher symmetry of space group P4/mmm.", "At its size, the gap in r²SCAN+rVV10 is typically 20 to 40% too narrow, by our tests, and can be under half the real one."], "on_the_method": {"known_error": "These bands' gap is far from HSE06's, which our tests don't cover, and a light band's mass can then be off by a factor of two or more."}}, "run_times": {"this_property": ["r²SCAN+rVV10 single point with band energies, 2 runs (5 atoms, 144 k-points): 11 s (bands at 63 k-points) and 12 s (bands at 1 k-point) on 4 vCPUs (Intel Xeon).", "r²SCAN+rVV10 single point with band energies, 5 runs (5 atoms, 144 k-points): from 4 s (bands at 250 k-points) to 9 s (bands at 275 k-points) on 16 vCPUs, summing to 29 s.", "BoltzTraP2, band interpolation and Boltzmann transport (5 atoms, 4 bands, 814 irreducible k-points): 37 s on 4 vCPUs (AMD EPYC).", "Together these used 12 vCPU-minutes."]}}